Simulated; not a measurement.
{"material": "amorphous Ti₅₂Si₃₀La₁₈ oxide", "family": "optical oxide films and glasses", "design": {"base": "Ti", "second": "Si", "second_percent": 30, "third": "La", "third_percent": 18, "fourth": null, "fourth_percent": 0}, "nominal_atomic_percent": {"La": 6.19, "O": 65.64, "Si": 10.31, "Ti": 17.87}, "method": "One cell of this glass, which learned potentials quenched from the melt and DFT then relaxed. One cell's values scatter about the glass's. Springs kept the hot anions from pairing. So fast a quench leaves more disorder than a real glass has, and the composition may really crystallise or unmix. VASP then calculated the cells in r²SCAN+rVV10 at one k-point, without spin. A cell counts as relaxed if no force is over 0.15 eV/Å. A learned potential proposes how the ions follow a strain or a field, and directions in which it slides are pinned. That can leave one cell's modulus a fifth too high. The moduli are Voigt's averages, an upper bound. Neighbours are counted within 1.32 times the cation's usual distance to its three nearest anions, and their means are over the cations. The mean bond length averages each kind of bond's median. The formation energy is from the elements' crystals and molecules, whose runs had their own cutoff and k-meshes, with no correction. The electrons' responses are plain r²SCAN's. The spectrum is of independent electrons on a finer mesh, with the empty bands raised by HSE06's shift. Tauc's line is fitted where α is 30,000 to 200,000 per cm, and no gap is given where it ends well below the cells' lowest transitions. The index is at 633 nm, from ε∞ in a finite field, with that spectrum's dispersion.", "check_against_measurements": {"summary": "Against measurements on dense films and bulk glasses of oxides and oxynitrides, this method's mean error, and its root-mean-square error in a change, were: density 1% low and 5% (45 cases); Young's modulus 18% low and 21% (29 cases); index 1% high and 3% (34 cases); dielectric constant κ 3% low and 37% (76 cases); Tauc gap 13% low and 23% (31 cases, and 1 with no value). Over amorphous materials of all sorts, they were 1% high and 2% for 50 bond lengths, and 1% high and 13% for 53 coordination numbers. No formation energy or thermal conductivity was compared.", "properties": {"density": {"bar": "met", "least_change_taken_as_resolved": "12%"}, "Young's modulus": {"bar": "missed, with an error in a change of 21% (23% among films), against a bar of 11% and 64% for predicting no change", "least_change_taken_as_resolved": "26%"}, "refractive index": {"bar": "missed, with an error in a change of 4.1% among films, against a bar of 3.5% and 19% for predicting no change", "least_change_taken_as_resolved": "7%"}, "dielectric constant κ": {"bar": "missed, with an error in a change of 37% (45% among films), against a bar of 15% and 90% for predicting no change", "least_change_taken_as_resolved": "57%"}, "Tauc gap": {"bar": "missed, with an error in a change of 23%, against a bar of 9% and 39% for predicting no change", "least_change_taken_as_resolved": "26%"}, "mean bond length": {"bar": "missed, with an error in a change of 2.7% among films, against a bar of 2% and 22% for predicting no change", "least_change_taken_as_resolved": "4%"}, "mean coordination number": {"bar": "missed, with an error in a change of 13% (15% among films), against a bar of 10% and 69% for predicting no change", "least_change_taken_as_resolved": "17%"}}}, "atoms_in_the_cell": {"La": 6, "O": 63, "Si": 10, "Ti": 17}, "density_g_per_cm3": 4.072, "youngs_modulus_gpa": 101.346, "mean_coordination": 5.485, "mean_bond_length_angstrom": 2.026, "formation_energy_ev_per_atom": -3.301, "static_dielectric_constant": 19.493, "refractive_index": 2.057, "tauc_gap_ev": 4.265, "bulk_modulus_gpa": 87.842, "shear_modulus_gpa": 38.749, "electronic_dielectric_constant": 4.056, "hse06_gap_between_levels_at_gamma_ev": 4.262, "failures": [], "structure_from_the_learned_potential": {"cubic_cell_side_angstrom": 10.61, "positions_angstrom": {"La": [[0.113, 1.079, 6.325], [5.676, 9.636, 1.759], [0.778, 5.648, 6.261], [2.057, 6.596, 1.608], [4.493, 6.559, 7.403], [6.252, 5.5, 3.355]], "O": [[6.177, 7.081, 5.54], [3.132, 4.698, 6.977], [8.615, 5.772, 2.374], [10.596, 1.041, 1.698], [4.323, 5.281, 1.832], [4.134, 6.49, 9.911], [4.728, 5.028, 4.999], [1.976, 4.349, 4.81], [6.764, 7.401, 1.726], [4.79, 2.834, 0.345], [5.01, 2.081, 8.17], [1.124, 1.732, 4.462], [6.547, 9.335, 4.037], [6.422, 5.198, 0.076], [0.057, 8.109, 5.987], [0.614, 7.668, 9.292], [2.559, 4.609, 0.024], [10.181, 10.271, 4.144], [6.64, 0.276, 7.886], [5.779, 8.459, 10.146], [0.753, 4.926, 8.678], [1.754, 0.512, 10.271], [2.575, 2.898, 8.678], [5.993, 1.471, 5.201], [5.074, 9.513, 6.217], [4.422, 0.7, 2.604], [7.649, 3.528, 4.619], [0.252, 4.092, 2.758], [0.567, 2.878, 10.429], [6.833, 6.479, 8.465], [9.105, 0.857, 10.228], [3.551, 8.393, 1.013], [8.706, 7.349, 10.591], [10.0, 3.64, 5.921], [2.286, 2.248, 1.714], [3.926, 2.681, 6.218], [1.95, 9.393, 4.562], [1.753, 7.024, 3.911], [8.815, 4.647, 9.622], [7.237, 2.693, 9.307], [8.859, 8.141, 3.93], [7.553, 4.461, 7.083], [4.966, 4.409, 8.619], [1.197, 9.947, 7.814], [9.839, 2.25, 8.079], [0.069, 8.002, 2.212], [7.604, 8.559, 6.835], [7.85, 1.18, 3.318], [8.718, 2.914, 1.176], [5.976, 3.01, 2.902], [6.751, 0.82, 0.659], [8.377, 0.202, 5.84], [3.421, 8.642, 8.857], [2.736, 7.363, 6.238], [8.681, 5.828, 5.387], [9.436, 6.753, 7.8], [0.12, 5.652, 0.597], [4.406, 0.215, 9.985], [8.369, 9.687, 2.001], [3.362, 0.453, 7.313], [9.264, 9.91, 8.084], [4.282, 8.09, 4.124], [3.539, 3.07, 3.741]], "Si": [[8.541, 4.238, 5.784], [6.824, 2.223, 4.047], [1.61, 3.866, 9.557], [7.89, 10.101, 7.239], [2.765, 8.016, 4.772], [1.172, 1.535, 0.731], [3.915, 3.334, 7.786], [4.167, 8.088, 10.173], [5.596, 8.546, 5.063], [3.542, 3.974, 5.232]], "Ti": [[8.364, 10.034, 4.031], [10.117, 6.247, 9.552], [8.728, 0.967, 1.334], [2.807, 10.417, 8.864], [7.831, 6.778, 6.851], [8.882, 7.756, 2.094], [5.699, 1.442, 9.91], [9.159, 2.584, 9.602], [7.059, 4.451, 8.92], [10.594, 8.654, 7.813], [6.929, 7.006, 10.512], [0.273, 8.597, 4.143], [9.605, 4.486, 1.575], [1.596, 2.989, 3.452], [4.487, 4.741, 0.148], [5.104, 0.806, 6.708], [4.289, 2.33, 2.204]]}}, "structure_relaxed_by_dft": {"cubic_cell_side_angstrom": 10.619, "positions_angstrom": {"La": [[0.128, 1.062, 6.34], [5.667, 9.654, 1.761], [0.77, 5.639, 6.279], [2.046, 6.603, 1.59], [4.496, 6.551, 7.402], [6.244, 5.517, 3.37]], "O": [[6.186, 7.097, 5.547], [3.127, 4.687, 6.981], [8.615, 5.778, 2.399], [10.594, 1.04, 1.695], [4.327, 5.291, 1.829], [4.214, 6.503, 9.917], [4.727, 5.035, 5.017], [1.97, 4.344, 4.825], [6.765, 7.412, 1.735], [4.795, 2.841, 0.352], [5.014, 2.078, 8.186], [1.137, 1.723, 4.469], [6.558, 9.35, 4.04], [6.442, 5.191, 0.068], [0.057, 8.107, 5.999], [0.615, 7.668, 9.316], [2.571, 4.641, 0.0], [10.195, 10.269, 4.155], [6.648, 0.286, 7.885], [5.8, 8.496, 10.16], [0.746, 4.935, 8.686], [1.76, 0.502, 10.298], [2.566, 2.896, 8.683], [6.013, 1.481, 5.218], [5.073, 9.532, 6.223], [4.422, 0.709, 2.624], [7.664, 3.535, 4.603], [0.258, 4.112, 2.778], [0.577, 2.878, 10.438], [6.836, 6.477, 8.459], [9.098, 0.859, 10.226], [3.555, 8.395, 1.001], [8.698, 7.325, 10.596], [10.008, 3.638, 5.923], [2.285, 2.264, 1.717], [3.924, 2.673, 6.224], [1.95, 9.396, 4.574], [1.765, 7.026, 3.901], [8.816, 4.647, 9.586], [7.245, 2.697, 9.301], [8.853, 8.147, 3.937], [7.546, 4.466, 7.065], [4.969, 4.404, 8.623], [1.209, 9.943, 7.826], [9.887, 2.256, 8.094], [0.059, 8.004, 2.219], [7.601, 8.572, 6.854], [7.847, 1.182, 3.307], [8.748, 2.921, 1.159], [5.965, 3.018, 2.908], [6.762, 0.823, 0.659], [8.389, 0.2, 5.839], [3.436, 8.643, 8.853], [2.738, 7.359, 6.238], [8.699, 5.838, 5.397], [9.438, 6.776, 7.816], [0.101, 5.638, 0.596], [4.418, 0.208, 10.004], [8.383, 9.695, 2.006], [3.366, 0.459, 7.344], [9.287, 9.926, 8.077], [4.292, 8.1, 4.126], [3.533, 3.084, 3.749]], "Si": [[8.548, 4.24, 5.776], [6.826, 2.229, 4.046], [1.608, 3.873, 9.566], [7.902, 10.114, 7.243], [2.772, 8.014, 4.771], [1.17, 1.539, 0.736], [3.915, 3.325, 7.797], [4.191, 8.105, 10.172], [5.604, 8.565, 5.068], [3.537, 3.977, 5.248]], "Ti": [[8.372, 10.047, 4.036], [10.108, 6.25, 9.558], [8.728, 0.97, 1.332], [2.802, 10.416, 8.878], [7.835, 6.79, 6.847], [8.871, 7.769, 2.111], [5.703, 1.443, 9.921], [9.16, 2.584, 9.603], [7.062, 4.46, 8.906], [10.61, 8.651, 7.828], [6.915, 7.012, 10.525], [0.28, 8.597, 4.14], [9.609, 4.497, 1.604], [1.591, 2.994, 3.465], [4.509, 4.744, 0.148], [5.11, 0.808, 6.717], [4.282, 2.34, 2.21]]}}, "run_times": ["melt and quench on the learned potential PET-MAD-S 1.6 (with VASP's single points, to correct its pressure), 6 runs (96 to 102 atoms): 5,801 to 8,369 s each on 4 vCPUs (AMD EPYC).", "r²SCAN+rVV10 relaxation in VASP, 6 runs (96 to 102 atoms): 335 to 1,019 s each on 16 vCPUs (AMD EPYC, Intel Xeon).", "r²SCAN response to a field in VASP, 4 runs (96 to 102 atoms): 2,048 to 2,840 s each on 16 vCPUs (AMD EPYC).", "r²SCAN+rVV10 force constants in VASP, 4 runs (96 to 102 atoms): 704 to 1,010 s each on 16 vCPUs (AMD EPYC, Intel Xeon).", "r²SCAN+rVV10 elastic constants in VASP, 6 runs (96 to 102 atoms): 989 to 2,024 s each on 16 vCPUs (AMD EPYC, Intel Xeon).", "HSE06 levels in VASP, 4 runs (96 to 102 atoms): 222 to 363 s each on 16 vCPUs (AMD EPYC, Intel Xeon).", "r²SCAN optical spectrum in VASP, 4 runs (96 to 102 atoms): 572 to 1,169 s each on 16 vCPUs (AMD EPYC, Intel Xeon)."]}